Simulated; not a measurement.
{"formula": "GdI2Cl", "space_group": "C2/m", "property": "refractive index and optical absorption", "method": {"name": "r²SCAN+rVV10 by independent particles, moved to HSE06's gap, without excitons, local fields, phonons or spin–orbit coupling", "program": "dft", "known_error": "We have no test on magnets, and in our tests on 54 other crystals with direct gaps over 1.2 eV, it missed the refractive index measured below the gap by 3% on average."}, "notes": ["In a magnet one shift for all transitions is crude, and those within an ion's own shell, which colour many such crystals, are missing. Local fields would lower the index and the absorption most for light polarised perpendicular to its layers. In our tests on four layered semiconductors, that index less the one within the layers was 0.2 to 0.6 too high, so a large birefringence may be half the real one, and a small one many times too small or of the wrong sign. If p, d or f levels of I form a band edge, spin–orbit coupling mixes them, which can brighten a weak or forbidden transition, though not one that parity forbids. r²SCAN+rVV10 misplaces the f levels of Gd, so the transitions from or to them are unreliable.", "Spin–orbit coupling, which is left out, narrows the band gap by an estimated 0.30 eV, and may move the onsets by as much.", "The onsets share the error of HSE06's gap. In our tests on 150 semiconductors to which it gave 1 to 4 eV, HSE06 missed the measured gap by 0.3 eV on average, and was up to about 1 eV too narrow in ionic ones.", "Coordinates of k are in the reciprocal axes of the conventional cell.", "The remaining notes are on the crystal's structure and ground state.", "The gap of a halide in r²SCAN+rVV10 is typically 25 to 35% too narrow, by our tests.", "With spin–orbit coupling a gap in r²SCAN+rVV10 is usually too narrow, so it needn't be nearer the real one than the gap without.", "r²SCAN+rVV10 can choose the wrong magnetic order, or give one to a crystal that really has none."], "structure": {"cell": {"a": 7.574, "b": 12.484, "c": 7.29, "beta": 108.85}, "sites": [["Gd", "4g", 0, 0.1612, 0], ["I", "8j", 0.2492, 0.168, 0.745], ["Cl", "4i", 0.1926, 0, 0.2158]], "relaxed_in": "r²SCAN+rVV10", "starting_structure": "a calculated one, made by putting other elements into a structure from the Materials Project or the Crystallography Open Database and relaxing it with the learned potential PET-OMat"}, "values": {"refractive_index_at_long_wavelengths": 1.9, "electronic_permittivity": 3.62, "refractive_index_at_589_nm": 1.95, "refractive_index_at_589_nm_by_polarisation": {"at 46° from c": 1.91, "along b": 1.93, "at 27° from a": 2.02}, "birefringence_at_long_wavelengths": 0.089, "birefringence_at_589_nm": 0.103, "abbe_number": 24, "onset_of_direct_absorption_at_1_per_μm_eV": 4.04, "onset_above_band_gap_eV": 0.29, "onset_of_direct_absorption_at_10_per_μm_eV": 4.96, "direct_absorption_at_589_nm_per_μm": 0, "efficiency_of_an_ideal_solar_cell_0.5_μm_thick_by_direct_absorption_percent": 0.0}, "ground_state": {"method": "r²SCAN+rVV10", "program": "dft", "energy_above_hull_meV_per_atom": 38, "magnetic_order": "antiferromagnetic"}, "notes_on_the_results": {"notes": ["Every transition is moved up by 1.33 eV, which makes the least direct gap 3.89 eV, as in HSE06. The band gap in HSE06 is 3.75 eV, and without phonons nothing is absorbed between the two.", "The transition across r²SCAN+rVV10's least direct gap, at the zone-boundary point k = (0, 1, 0), is forbidden or nearly so: its Kane energy 2|p|²/m is under 0.01 eV. The first transition at that point whose mean Kane energy is 1 eV or more lies 1.62 eV higher.", "The polarisations' onsets lie close together: their spread, from where one reaches 1 per μm to where all do, is 0.02 eV.", "Up to 11 eV, the mean ε₂, smoothed by 0.1 eV, has 6 peaks, of which the lowest in energy and the most prominent are 0.70 at 4.5 eV, 3.7 at 5.6 eV, 4.4 at 7.3 eV and 5.2 at 9.5 eV."]}, "run_times": {"this_property": ["HSE06 single point with band energies (8 atoms, 3×3×3 k-mesh, bands at 6 k-points, spin-polarised): 31 s on 16 vCPUs (AMD EPYC).", "r²SCAN+rVV10 single point with independent-particle optics (8 atoms, 5×5×5 k-mesh, 138 bands, k·p interpolation between the k-points, spin-polarised): 69 s on 16 vCPUs (AMD EPYC).", "r²SCAN+rVV10 single point with independent-particle optics (8 atoms, 5×5×5 k-mesh, 1 k-point for the optics, 46 empty bands, spin-polarised): 61 s on 16 vCPUs (AMD EPYC).", "Together these used 43 vCPU-minutes."]}}